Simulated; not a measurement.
{"formula": "Ta3Al2N", "space_group": "P4_132", "property": "relaxed structure and formation energy", "method": {"name": "r²SCAN", "program": "dft", "known_error": "On alloys and other crystals with few anions or none in our tests, it missed measured formation enthalpies by 0.05 eV per atom and volumes by 1.5% on average. Its competing phases and elements may have used one too. Put on one zero, their energies agreed within 0.13 meV per atom in nine of ten, but about one magnetic run in fifty ended in another state."}, "notes": ["A learned potential took the relaxation's first steps, and DFT finished it. No distortion of lower symmetry was looked for, except any that an order of spins or orbitals brings, so the crystal may be unstable against one.", "The values with spin–orbit coupling rest on a further run, with no atom moved. All the others leave it out.", "The hull is built from a list of measured and predicted phases of these elements, in the same method. Most of those were relaxed by a learned potential and then loosely by DFT, which in a few left the potential's cell as it was.", "In our tests the cohesive energies of 22 transition metals missed by 0.4 eV per atom on average, and a compound carries its elements' errors in proportion.", "The states at the Fermi level are averaged over about 0.1 eV.", "The formation energy is relative to bcc Ta, fcc Al and N₂ molecules.", "Our list of phases has no other structure of this formula, so none was compared."], "structure": {"cell": {"a": 7.004}, "sites": [["Ta", "12d", 0.125, 0.2046, 0.4546], ["Al", "8c", 0.0711, 0.0711, 0.0711], ["N", "4a", 0.375, 0.375, 0.375]], "relaxed_in": "r²SCAN", "before_relaxation": {"source": "a calculated one from the Alexandria database", "space_group": "P4_132", "cell": {"a": 7.044}, "sites": [["Ta", "12d", 0.125, 0.2045, 0.4545], ["Al", "8c", 0.0708, 0.0708, 0.0708], ["N", "4a", 0.375, 0.375, 0.375]]}}, "values": {"formation_energy_eV_per_atom": -0.724, "energy_above_hull_meV_per_atom": 2, "cohesive_energy_eV_per_atom": 6.7, "band_gap_eV": 0.0, "states_at_fermi_level_per_eV_per_atom": 0.26, "unenhanced_sommerfeld_coefficient_mJ_per_K2_per_mol_of_atoms": 0.62, "density_g_per_cm3": 11.81, "volume_Å3_per_atom": 14.32, "magnetic_order": "none", "formation_energy_with_spin_orbit_eV_per_atom": -0.724, "band_gap_with_spin_orbit_eV": 0.0, "states_at_fermi_level_with_spin_orbit_per_eV_per_atom": 0.25, "dimensions_of_bonding": 3, "is_polar": false, "nearest_neighbours_Å": {"Ta–N": 2.19, "Al–Al": 2.59}, "neighbours": {"Ta": "2 N at 2.19 Å (156° apart), 6 Al (2 at 2.87, 2 at 2.92 and 2 at 2.99 Å) and 6 Ta (2 at 2.92 and 4 at 2.95 Å)", "Al": "3 Al at 2.59 Å and 9 Ta (3 at 2.87, 3 at 2.92 and 3 at 2.99 Å)", "N": "6 Ta at 2.19 Å"}, "lowest_mixture_of_other_formulas": [{"formula": "Ta2Al", "space_group": "P4_2/mnm", "share_of_atoms": 0.625, "formation_energy_eV_per_atom": -0.302, "structure_is_from": "the Materials Project"}, {"formula": "AlN", "space_group": "P6_3mc", "share_of_atoms": 0.25, "formation_energy_eV_per_atom": -1.631, "structure_is_from": "the Materials Project"}, {"formula": "Ta2N", "space_group": "P-31m", "share_of_atoms": 0.125, "formation_energy_eV_per_atom": -1.035, "structure_is_from": "the Materials Project"}], "energy_above_that_mixture_meV_per_atom": 2}, "notes_on_the_results": {"notes": ["The relaxed crystal is itself among the listed phases, one built by analogy with a form of Nb₃Al₂N.", "No lower state came from starting with parallel spins."]}, "run_times": {"relaxation_and_ground_state": ["The learned potential PET-MAD, first guess at the structure, which DFT may not use (24 atoms): 10 s on 4 vCPUs (AMD EPYC).", "r²SCAN single point, 5 runs (24 atoms): from 13 s (5×5×5 k-mesh, light settings) to 28 s (256 k-points) on 4 vCPUs (AMD EPYC), summing to 1.7 min.", "r²SCAN relaxation (24 atoms, 108 k-points, 4 steps): 10 s on 16 vCPUs (AMD EPYC).", "r²SCAN single point with band energies (24 atoms, 128 k-points, bands at 48 k-points): 16 s on 16 vCPUs (AMD EPYC).", "r²SCAN single point with density of states (24 atoms, 54 k-points, 432-point k-mesh for the density of states): 13 s on 16 vCPUs (AMD EPYC).", "r²SCAN+SOC single point with density of states (24 atoms, 54 k-points, 432-point k-mesh for the density of states): 32 s on 16 vCPUs (AMD EPYC).", "Together these used 26 vCPU-minutes."]}}